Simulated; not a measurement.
{"formula": "CuMg2GaS4", "space_group": "I-42m", "property": "infrared spectrum", "method": {"name": "r²SCAN, from the harmonic vibrations at Γ and the Born charges", "program": "dft", "known_error": "In our tests of r²SCAN on 200 measured infrared and Raman lines of 41 crystals, half of the frequencies were within 1.6% and nine in ten within 7%, soft ones worst, but no intensity was compared with a measurement."}, "notes": ["By symmetry, the optical modes are 2A1 + 2B1, seen in Raman spectra alone; 4B2 + 6E, seen in both Raman and infrared spectra; and A2, seen in neither.", "Only a few kinds of bond are examined in naming a mode's motion, so it may also stretch others.", "The lines are at their harmonic, transverse frequencies. Stability away from Γ wasn't calculated. Intensities are areas, averaged over directions and for a mole of the formula as it's written. A relative one has the largest as 100, and is null where symmetry forbids the line. Brackets give the direction of the field that is absorbed. Only the main shares of the kinetic energy are given.", "The remaining notes are on the crystal's structure and ground state.", "r²SCAN puts Cu's and Ag's filled d levels too high, so such a compound's gap is typically 0.6 to 1.1 eV too narrow, and can close."], "caution": "Some of these results are doubtful; see the notes after them.", "values": {"infrared_active_lines": 10, "strongest_line_cm-1": 355, "its_intensity_km_per_mol": 840, "total_intensity_km_per_mol": 2510, "highest_polar_longitudinal_frequency_cm-1": 424, "lines": [{"frequency_cm-1": 88, "symmetry": "B2 (∥ c)", "relative_intensity": 0, "raman_active": true, "kinetic_energy": "Cu 66%, Ga 24%"}, {"frequency_cm-1": 92, "symmetry": "E (⊥ c)", "relative_intensity": 0, "raman_active": true, "kinetic_energy": "Cu 53%, S 26%, Mg 21%"}, {"frequency_cm-1": 142, "symmetry": "E (⊥ c)", "relative_intensity": 0, "raman_active": true, "kinetic_energy": "Ga 45%, S 26%, Mg 20%"}, {"frequency_cm-1": 150, "symmetry": "B1", "relative_intensity": null, "raman_active": true, "kinetic_energy": "Mg 58%, S 42%"}, {"frequency_cm-1": 207, "symmetry": "E (⊥ c)", "relative_intensity": 7, "raman_active": true, "kinetic_energy": "S 55%, Mg 27%, Cu 17%", "motion": "stretches Cu–S"}, {"frequency_cm-1": 211, "symmetry": "B2 (∥ c)", "relative_intensity": 8, "raman_active": true, "kinetic_energy": "S 51%, Ga 30%", "motion": "stretches Cu–S"}, {"frequency_cm-1": 279, "symmetry": "A1", "relative_intensity": null, "raman_active": true, "kinetic_energy": "S 100%", "motion": "stretches Cu–S"}, {"frequency_cm-1": 280, "symmetry": "A2", "relative_intensity": null, "raman_active": false, "kinetic_energy": "S 100%"}, {"frequency_cm-1": 315, "symmetry": "E (⊥ c)", "relative_intensity": 82, "raman_active": true, "kinetic_energy": "S 49%, Ga 28%, Mg 23%", "motion": "stretches Ga–S"}, {"frequency_cm-1": 327, "symmetry": "B2 (∥ c)", "relative_intensity": 0, "raman_active": true, "kinetic_energy": "S 59%, Ga 22%, Mg 19%", "motion": "stretches Ga–S"}, {"frequency_cm-1": 334, "symmetry": "A1", "relative_intensity": null, "raman_active": true, "kinetic_energy": "S 100%", "motion": "stretches Ga–S"}, {"frequency_cm-1": 350, "symmetry": "E (⊥ c)", "relative_intensity": 56, "raman_active": true, "kinetic_energy": "Mg 49%, S 48%"}, {"frequency_cm-1": 355, "symmetry": "B2 (∥ c)", "relative_intensity": 100, "raman_active": true, "kinetic_energy": "Mg 57%, S 41%"}, {"frequency_cm-1": 356, "symmetry": "E (⊥ c)", "relative_intensity": 46, "raman_active": true, "kinetic_energy": "S 54%, Mg 45%"}, {"frequency_cm-1": 375, "symmetry": "B1", "relative_intensity": null, "raman_active": true, "kinetic_energy": "S 58%, Mg 42%"}]}, "structure": {"cell": {"a": 5.494, "c": 10.919}, "sites": [["Cu", "2a", 0, 0, 0], ["Mg", "4d", 0, 0.5, 0.25], ["Ga", "2b", 0, 0, 0.5], ["S", "8i", 0.2464, 0.2464, 0.384]], "relaxed_in": "r²SCAN", "starting_structure": "a calculated one, made by putting other elements into a structure from the Materials Project or the Crystallography Open Database and relaxing it with the learned potential PET-OMat"}, "ground_state": {"method": "r²SCAN", "program": "dft", "energy_above_hull_meV_per_atom": 38, "magnetic_order": "none"}, "notes_on_the_results": {"notes": ["The second strongest line, at 315 cm⁻¹, is 82% as strong as the strongest, so a small error could make them change places.", "The Born charges, as means over directions and each element's atoms, are 0.70 for Cu, 1.96 for Mg, 2.61 for Ga and −1.81 for S. A line's dipole needn't follow from the mean Born charges, since their principal values run from −2.33 to −1.44 for S."]}, "run_times": {"this_property": ["r²SCAN DFPT Γ-point phonons, permittivity and Born charges with their ground state (8 atoms, 5×5×5 k-mesh, further k-points of its own for the field's response): 28 s on 16 vCPUs (AMD EPYC)."]}}